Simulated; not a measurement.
{"formula": "Li5SbS4", "space_group": "Immm", "property": "band gap", "method": {"name": "HSE06, without phonons or spin–orbit coupling, but for the values that name the coupling", "program": "dft", "known_error": "In our tests on 150 semiconductors to which it gave 1 to 4 eV, HSE06 missed the measured gap by 0.3 eV on average, and was up to about 1 eV too narrow in ionic ones."}, "notes": ["HSE06's band edges were sought on its k-mesh, at points where the ground state's bands lie at or near their edges, and where its own levels pointed to a narrower gap. So a place that symmetry doesn't fix is usually taken from those bands, and is only rough.", "The change that spin–orbit coupling makes to the gap is from HSE06 made self-consistent with it.", "In our tests on 16 gaps under 4 eV, HSE06 with the coupling was 0.2 eV narrower than measured on average, and it can be 1 eV narrower in an ionic crystal.", "Coordinates of k are in the reciprocal axes of the conventional cell."], "structure": {"cell": {"a": 3.896, "b": 7.14, "c": 13.35}, "sites": [["Li", "2a", 0, 0, 0], ["Li", "8l", 0, 0.2095, 0.3216], ["Sb", "2d", 0.5, 0, 0.5], ["S", "4h", 0, 0.2686, 0.5], ["S", "4j", 0.5, 0, 0.2886]], "relaxed_in": "r²SCAN", "starting_structure": "a calculated one from the Alexandria database"}, "values": {"band_gap_eV": 1.89, "gap_type": "indirect", "valence_top_at": "near k = (0.16, 0.5, 0.36)", "conduction_bottom_at": "zone-boundary point k = (0, 0.5, 0.5)", "least_direct_gap_eV": 2.27, "least_direct_gap_at": "zone-boundary point k = (0, 0.5, 0.5)", "band_gap_with_spin_orbit_eV": 1.83, "least_direct_gap_with_spin_orbit_eV": 2.21}, "ground_state": {"method": "r²SCAN", "program": "dft", "energy_above_hull_meV_per_atom": 78, "band_gap_eV": 1.57, "band_gap_with_spin_orbit_eV": 1.52, "magnetic_order": "none"}, "notes_on_the_results": {"notes": ["At their nearest, the two edges' k-points lie 0.27 Å⁻¹ apart.", "The remaining notes are on the crystal's structure and ground state.", "Another structure of this formula, one from the Materials Project in space group Cmc2_1, lies 21 meV per atom below the crystal."]}, "run_times": {"this_property": ["HSE06 single point with band energies, 2 runs (10 atoms): 12 s (48 k-points, bands at 3 k-points) and 17 s (36 k-points, bands at 2 k-points) on 16 vCPUs (Intel Xeon).", "HSE06+SOC single point with band energies (10 atoms, 36 k-points, bands at 2 k-points): 98 s on 16 vCPUs (Intel Xeon).", "Together these used 34 vCPU-minutes."]}}